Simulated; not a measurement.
{"formula": "SrPd2Bi", "space_group": "R-3m", "property": "electric field gradients and quadrupole couplings", "method": {"name": "r²SCAN+rVV10", "program": "our DFT code", "known_error": "In our tests on 74 crystals, 83 quadrupole couplings of various elements lay typically 10% from the measured ones, and within 25% four times in five, though small ones can be far off."}, "notes": ["The gradients are for atoms at rest. Vzz is the tensor's principal value of largest size. A coupling is the size of eQVzz/h, for the isotope's tabulated quadrupole moment Q (Stone, IAEA, INDC(NDS)-0833, 2021, and for Bi arXiv:2503.19488). The gradients are calculated with harder PAW data than usual, which can change the gradients at elements other than Bi by about a tenth.", "Spin–orbit coupling is left out, which can move the gradients at and beside Bi. In our tests it moved some heavy elements' by next to nothing, and Bi's in Bi₂Se₃ by over half.", "The gradient at Pd is what is left of large parts that cancel. In our repeats of gradients over 0.3 × 10²¹ V/m² that passed our other checks, our DFT code's and VASP's sizes differed by over a quarter at 3 of 36 sites of Pd and 12 of 55 of Pt."], "caution": "Some of these results are doubtful; see the notes after them.", "values": {"sites": {"Sr": {"Vzz_1e21_V_per_m2": -5.62, "asymmetry": 0.0, "isotope": "87Sr", "quadrupole_coupling_size_MHz": 41.5, "highest_NQR_line_MHz": 6.91}, "Pd": {"Vzz_1e21_V_per_m2": 8.58, "asymmetry": 0.0, "isotope": "105Pd", "quadrupole_coupling_size_MHz": 137, "highest_NQR_line_MHz": 41.1}, "Bi": {"Vzz_1e21_V_per_m2": -2.15, "asymmetry": 0.0, "Vzz_axis": "along c", "isotope": "209Bi", "quadrupole_coupling_size_MHz": 21.9, "highest_NQR_line_MHz": 3.65}}}, "structure": {"cell": {"a": 4.718, "c": 15.21}, "sites": [["Sr", "3a", 0, 0, 0], ["Pd", "6c", 0, 0, 0.2008], ["Bi", "3b", 0, 0, 0.5]], "relaxed_in": "r²SCAN+rVV10", "starting_structure": "a calculated one from the Alexandria database"}, "ground_state": {"method": "r²SCAN+rVV10", "program": "our DFT code", "energy_above_hull_meV_per_atom": 73, "magnetic_order": "none"}, "notes_on_the_results": {"notes": ["By Löwdin's projections, Bi's p orbital along the axis of Vzz holds 1.27 electrons, and the two across it 1.15 each on average. These counts move charge from anions to cations, so they compare only between sites with like neighbours, and to about 0.03 electron. In our tests an imbalance of under 0.2 electron followed the gradient poorly.", "At Sr and Pd, a coarser mesh of k-points may change the gradient by up to a quarter, or by 0.04 × 10²¹ V/m² where it is small.", "The remaining notes are on the crystal's structure and ground state.", "The crystal lies 73 meV per atom above another structure of this formula, one built by analogy with a form of SrPd₂Ge, in space group Pna2_1."]}, "run_times": {"this_property": ["Our DFT code, r²SCAN+rVV10 single point with electric field gradients, 2 runs (4 atoms, 800 eV cutoff): 14 s (17×17×17 k-mesh) and 91 s (12,096 k-points) on 16 vCPUs.", "Our DFT code, r²SCAN+rVV10 single point (4 atoms, 2,646 k-points): 20 s on 4 vCPUs (AMD EPYC).", "Together these used 29 vCPU-minutes."]}}